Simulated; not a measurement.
{"series": "H, at the dangling bond that H167 leaves in a stack of Al₂O₃ on Al₀.₂₅Ga₀.₇₅N(0001), and in stacks of the same bonding, by the channel's share of Al", "what_changes": "the channel's share of Al", "about": "These values are gathered from the members' own records, and the series may have further members that aren't given here. A pair of members is compared in the methods that have both. The methods disagree on it if two put it in opposite orders, each by more than any stated margin, and it's otherwise too close to tell if one is within that margin. Signs are counted likewise. A percentage is null where the mean size is within the margin. Agreement between methods doesn't show that they're right.", "quantities": [{"quantity": "the binding energy against the free atoms or radicals, in eV, with the Fermi level at mid-gap in the material that each member names", "methods_and_checks": [{"for": ["0%: a dangling bond on N, backed by three Ga, with GaN"], "about": "Plane-wave PAW DFT, with waves that fade out about a cutoff of 510 eV and end at 561, the one k-point (¼, ¼, ¼) and 0.01 eV of Gaussian smearing. The meta-GGA r²SCAN and the screened hybrid HSE06 each relaxed all the atoms, at a fixed lattice. The learned potential PET-MAD proposed the forms. Each defect is in its lowest held charge, and a group such as OH is whole unless a note says otherwise. A layer's band edges are calculated apart, in the same functional on a k-mesh, and lined up by the potential at its inner atoms. They are the bulk material's, and lack a thin layer's confinement, though a monolayer's are those of the lone sheet. A crystal's have r²SCAN's shift from spin–orbit coupling, which nothing else has, and a glass's lie in the tails of its bands. Against 10 measured activation energies of H₂'s reaction with dangling bonds and of the H's loss, with zero-point terms, HSE06 was 0.35 eV off on average (16% of their size). That missed our marks, but beat predicting no change between like cases. The others' mean misses were: HISS 0.36 eV (17%), r²SCAN 0.39 eV (18%). At the Si and Ge of a channel, its barriers counted from H₂ in the gas were on average 0.33 eV too low (21%), and its energies to free an H atom 0.48 eV too high (18%). Some of the measured barriers count from H₂ dissolved in the oxide, which could move that first error by 0.1 eV (6%) either way. Those are all in Si, SiGe, SiC or SiO₂, and no other material's, passivant's or step's energy was checked. r²SCAN's anharmonic X–H stretches were on average 2.6% from 12 measured ones, some of them on free surfaces. That failed our check, as it did no better between like cases than predicting no change. Against 10 measured levels of dangling bonds at Si and SiC under SiO₂, HSE06 was 0.58 eV off on average (28% of the gap). That failed our check, as it did no better between like cases than predicting no change. On Si its +1/0 levels were on average 0.31 eV too low (28%), and its 0/−1 levels 0.13 eV too high (12%). On SiC those of a C adatom over a second-layer C, which may not be the measured centre, were 2.01 eV too high (62%). On the hollow site, which was tried afterwards, its +1/0 level was 0.43 eV too low (13%), and its 0/−1 level 0.92 eV too high (28%). Against 46 measured levels of main-group defects in bulk crystals, placed in the middle of such stacks' channels, HSE06 gave a value for 43, and was 0.13 eV off on average (7% of the gap). That missed our marks, but beat predicting no change between like cases. Against 24 measured levels of transition metals placed likewise, HSE06 was 0.18 eV off on average (13% of the gap). That passed our check. Against 9 measured levels in insulators, which are less surely assigned, HSE06 gave a value for 7, and was 0.54 eV off on average (8% of the insulator's calculated gap), mostly too low. That missed our marks, but beat predicting no change between like cases. Against 36 measured valence offsets at insulators, HSE06 was 0.73 eV off on average (36% of their size), mostly too low. That missed our marks, but beat predicting no change between like cases. HSE06's isotropic hyperfine couplings were a median of 22% from 9 measured ones. That missed our marks, but beat predicting no change between like cases. For Al₂O₃ on GaN(0001), the HSE06 barrier for holes from GaN into amorphous Al₂O₃, at its (0001) face, is 0.65 eV (60%) under the median of 5 laboratories' measurements, which span 1.4 eV. For Al₂O₃ on GaN(0001), the HSE06 barrier for holes from GaN into amorphous Al₂O₃, at its (000-1) face, is 0.56 eV (28%) under one laboratory's measurement. For Al₂O₃ on GaN(0001), the HSE06 barrier for electrons from GaN into amorphous Al₂O₃, at its (0001) face, is 0.40 eV (18%) under one laboratory's measurement. On Al₂O₃ on GaN(0001): The disorder of so small a cell leaves a built-in field of about 0.9 V/nm in the film, in HSE06, which shifts its levels with depth. The Al₂O₃ has partly ordered, following the crystal, with its O in five planes, so it is no true glass, though its band edges are taken as the glass's."}, {"for": ["25%: a dangling bond on N, backed by two Ga and one Al, with Al₀.₂₅Ga₀.₇₅N"], "about": "Plane-wave PAW DFT, with waves that fade out about a cutoff of 510 eV and end at 561, the one k-point (¼, ¼, ¼) and 0.01 eV of Gaussian smearing. The meta-GGA r²SCAN and the screened hybrid HSE06 each relaxed all the atoms, at a fixed lattice. The learned potential PET-MAD proposed the forms. Each defect is in its lowest held charge, and a group such as OH is whole unless a note says otherwise. A layer's band edges are calculated apart, in the same functional on a k-mesh, and lined up by the potential at its inner atoms. They are the bulk material's, and lack a thin layer's confinement, though a monolayer's are those of the lone sheet. A crystal's have r²SCAN's shift from spin–orbit coupling, which nothing else has, and a glass's lie in the tails of its bands. Against 10 measured activation energies of H₂'s reaction with dangling bonds and of the H's loss, with zero-point terms, HSE06 was 0.35 eV off on average (16% of their size). That missed our marks, but beat predicting no change between like cases. The others' mean misses were: HISS 0.36 eV (17%), r²SCAN 0.39 eV (18%). At the Si and Ge of a channel, its barriers counted from H₂ in the gas were on average 0.33 eV too low (21%), and its energies to free an H atom 0.48 eV too high (18%). Some of the measured barriers count from H₂ dissolved in the oxide, which could move that first error by 0.1 eV (6%) either way. Those are all in Si, SiGe, SiC or SiO₂, and no other material's, passivant's or step's energy was checked. r²SCAN's anharmonic X–H stretches were on average 2.6% from 12 measured ones, some of them on free surfaces. That failed our check, as it did no better between like cases than predicting no change. Against 10 measured levels of dangling bonds at Si and SiC under SiO₂, HSE06 was 0.58 eV off on average (28% of the gap). That failed our check, as it did no better between like cases than predicting no change. On Si its +1/0 levels were on average 0.31 eV too low (28%), and its 0/−1 levels 0.13 eV too high (12%). On SiC those of a C adatom over a second-layer C, which may not be the measured centre, were 2.01 eV too high (62%). On the hollow site, which was tried afterwards, its +1/0 level was 0.43 eV too low (13%), and its 0/−1 level 0.92 eV too high (28%). Against 46 measured levels of main-group defects in bulk crystals, placed in the middle of such stacks' channels, HSE06 gave a value for 43, and was 0.13 eV off on average (7% of the gap). That missed our marks, but beat predicting no change between like cases. Against 24 measured levels of transition metals placed likewise, HSE06 was 0.18 eV off on average (13% of the gap). That passed our check. Against 9 measured levels in insulators, which are less surely assigned, HSE06 gave a value for 7, and was 0.54 eV off on average (8% of the insulator's calculated gap), mostly too low. That missed our marks, but beat predicting no change between like cases. Against 36 measured valence offsets at insulators, HSE06 was 0.73 eV off on average (36% of their size), mostly too low. That missed our marks, but beat predicting no change between like cases. HSE06's isotropic hyperfine couplings were a median of 22% from 9 measured ones. That missed our marks, but beat predicting no change between like cases. For Al₂O₃ on Al₀.₂₅Ga₀.₇₅N(0001), the HSE06 barrier for holes from Al₀.₂₅Ga₀.₇₅N into amorphous Al₂O₃, at its (0001) face, is 0.77 eV (77%) under the median of 2 laboratories' measurements. For Al₂O₃ on Al₀.₂₅Ga₀.₇₅N(0001), the HSE06 barrier for electrons from Al₀.₂₅Ga₀.₇₅N into amorphous Al₂O₃, at its (0001) face, is 0.64 eV (30%) under one laboratory's measurement. On Al₂O₃ on Al₀.₂₅Ga₀.₇₅N(0001): The disorder of so small a cell leaves a built-in field of about 0.6 V/nm in the film, in HSE06, which shifts its levels with depth. The Al₂O₃ has partly ordered, following the crystal, with its O in five planes, so it is no true glass, though its band edges are taken as the glass's."}], "members": [{"member": "0%: a dangling bond on N, backed by three Ga, with GaN", "note": "At mid-gap HSE06 has the charge −1 when bare, and 0 with the passivant.", "HSE06": 4.56, "HISS": 4.6, "r²SCAN": 4.4}, {"member": "25%: a dangling bond on N, backed by two Ga and one Al, with Al₀.₂₅Ga₀.₇₅N", "note": "At mid-gap HSE06 has the charge −1 when bare, and 0 with the passivant.", "HSE06": 4.51, "HISS": 4.55, "r²SCAN": 4.35}], "agreement": {"margin": 0.05, "all methods": {"on_each_member's_sign": {"agree": 2, "disagree": 0}, "on_each_pair's_order": {"agree": 0, "disagree": 0, "too_close_to_tell": 1}}, "HISS against HSE06": {"on_each_member's_sign": {"agree": 2, "disagree": 0}, "on_each_pair's_order": {"agree": 0, "disagree": 0, "too_close_to_tell": 1}, "mean_difference": 0.04, "mean_absolute_difference_as_percent_of_the_mean_size": 0.9, "mean_absolute_difference_in_changes_between_members_as_percent_of_their_mean_size": null}, "r²SCAN against HSE06": {"on_each_member's_sign": {"agree": 2, "disagree": 0}, "on_each_pair's_order": {"agree": 0, "disagree": 0, "too_close_to_tell": 1}, "mean_difference": -0.16, "mean_absolute_difference_as_percent_of_the_mean_size": 3.5, "mean_absolute_difference_in_changes_between_members_as_percent_of_their_mean_size": null}}}, {"quantity": "the energy that passivation takes up, in eV, with atoms exchanged with their elements and the Fermi level at mid-gap in the material that each member names", "methods_and_checks": [{"for": ["0%: a dangling bond on N, backed by three Ga, with GaN"], "about": "Plane-wave PAW DFT, with waves that fade out about a cutoff of 510 eV and end at 561, the one k-point (¼, ¼, ¼) and 0.01 eV of Gaussian smearing. The meta-GGA r²SCAN and the screened hybrid HSE06 each relaxed all the atoms, at a fixed lattice. The learned potential PET-MAD proposed the forms. Each defect is in its lowest held charge, and a group such as OH is whole unless a note says otherwise. A layer's band edges are calculated apart, in the same functional on a k-mesh, and lined up by the potential at its inner atoms. They are the bulk material's, and lack a thin layer's confinement, though a monolayer's are those of the lone sheet. A crystal's have r²SCAN's shift from spin–orbit coupling, which nothing else has, and a glass's lie in the tails of its bands. Against 10 measured activation energies of H₂'s reaction with dangling bonds and of the H's loss, with zero-point terms, HSE06 was 0.35 eV off on average (16% of their size). That missed our marks, but beat predicting no change between like cases. The others' mean misses were: HISS 0.36 eV (17%), r²SCAN 0.39 eV (18%). At the Si and Ge of a channel, its barriers counted from H₂ in the gas were on average 0.33 eV too low (21%), and its energies to free an H atom 0.48 eV too high (18%). Some of the measured barriers count from H₂ dissolved in the oxide, which could move that first error by 0.1 eV (6%) either way. Those are all in Si, SiGe, SiC or SiO₂, and no other material's, passivant's or step's energy was checked. r²SCAN's anharmonic X–H stretches were on average 2.6% from 12 measured ones, some of them on free surfaces. That failed our check, as it did no better between like cases than predicting no change. Against 10 measured levels of dangling bonds at Si and SiC under SiO₂, HSE06 was 0.58 eV off on average (28% of the gap). That failed our check, as it did no better between like cases than predicting no change. On Si its +1/0 levels were on average 0.31 eV too low (28%), and its 0/−1 levels 0.13 eV too high (12%). On SiC those of a C adatom over a second-layer C, which may not be the measured centre, were 2.01 eV too high (62%). On the hollow site, which was tried afterwards, its +1/0 level was 0.43 eV too low (13%), and its 0/−1 level 0.92 eV too high (28%). Against 46 measured levels of main-group defects in bulk crystals, placed in the middle of such stacks' channels, HSE06 gave a value for 43, and was 0.13 eV off on average (7% of the gap). That missed our marks, but beat predicting no change between like cases. Against 24 measured levels of transition metals placed likewise, HSE06 was 0.18 eV off on average (13% of the gap). That passed our check. Against 9 measured levels in insulators, which are less surely assigned, HSE06 gave a value for 7, and was 0.54 eV off on average (8% of the insulator's calculated gap), mostly too low. That missed our marks, but beat predicting no change between like cases. Against 36 measured valence offsets at insulators, HSE06 was 0.73 eV off on average (36% of their size), mostly too low. That missed our marks, but beat predicting no change between like cases. HSE06's isotropic hyperfine couplings were a median of 22% from 9 measured ones. That missed our marks, but beat predicting no change between like cases. For Al₂O₃ on GaN(0001), the HSE06 barrier for holes from GaN into amorphous Al₂O₃, at its (0001) face, is 0.65 eV (60%) under the median of 5 laboratories' measurements, which span 1.4 eV. For Al₂O₃ on GaN(0001), the HSE06 barrier for holes from GaN into amorphous Al₂O₃, at its (000-1) face, is 0.56 eV (28%) under one laboratory's measurement. For Al₂O₃ on GaN(0001), the HSE06 barrier for electrons from GaN into amorphous Al₂O₃, at its (0001) face, is 0.40 eV (18%) under one laboratory's measurement. On Al₂O₃ on GaN(0001): The disorder of so small a cell leaves a built-in field of about 0.9 V/nm in the film, in HSE06, which shifts its levels with depth. The Al₂O₃ has partly ordered, following the crystal, with its O in five planes, so it is no true glass, though its band edges are taken as the glass's."}, {"for": ["25%: a dangling bond on N, backed by two Ga and one Al, with Al₀.₂₅Ga₀.₇₅N"], "about": "Plane-wave PAW DFT, with waves that fade out about a cutoff of 510 eV and end at 561, the one k-point (¼, ¼, ¼) and 0.01 eV of Gaussian smearing. The meta-GGA r²SCAN and the screened hybrid HSE06 each relaxed all the atoms, at a fixed lattice. The learned potential PET-MAD proposed the forms. Each defect is in its lowest held charge, and a group such as OH is whole unless a note says otherwise. A layer's band edges are calculated apart, in the same functional on a k-mesh, and lined up by the potential at its inner atoms. They are the bulk material's, and lack a thin layer's confinement, though a monolayer's are those of the lone sheet. A crystal's have r²SCAN's shift from spin–orbit coupling, which nothing else has, and a glass's lie in the tails of its bands. Against 10 measured activation energies of H₂'s reaction with dangling bonds and of the H's loss, with zero-point terms, HSE06 was 0.35 eV off on average (16% of their size). That missed our marks, but beat predicting no change between like cases. The others' mean misses were: HISS 0.36 eV (17%), r²SCAN 0.39 eV (18%). At the Si and Ge of a channel, its barriers counted from H₂ in the gas were on average 0.33 eV too low (21%), and its energies to free an H atom 0.48 eV too high (18%). Some of the measured barriers count from H₂ dissolved in the oxide, which could move that first error by 0.1 eV (6%) either way. Those are all in Si, SiGe, SiC or SiO₂, and no other material's, passivant's or step's energy was checked. r²SCAN's anharmonic X–H stretches were on average 2.6% from 12 measured ones, some of them on free surfaces. That failed our check, as it did no better between like cases than predicting no change. Against 10 measured levels of dangling bonds at Si and SiC under SiO₂, HSE06 was 0.58 eV off on average (28% of the gap). That failed our check, as it did no better between like cases than predicting no change. On Si its +1/0 levels were on average 0.31 eV too low (28%), and its 0/−1 levels 0.13 eV too high (12%). On SiC those of a C adatom over a second-layer C, which may not be the measured centre, were 2.01 eV too high (62%). On the hollow site, which was tried afterwards, its +1/0 level was 0.43 eV too low (13%), and its 0/−1 level 0.92 eV too high (28%). Against 46 measured levels of main-group defects in bulk crystals, placed in the middle of such stacks' channels, HSE06 gave a value for 43, and was 0.13 eV off on average (7% of the gap). That missed our marks, but beat predicting no change between like cases. Against 24 measured levels of transition metals placed likewise, HSE06 was 0.18 eV off on average (13% of the gap). That passed our check. Against 9 measured levels in insulators, which are less surely assigned, HSE06 gave a value for 7, and was 0.54 eV off on average (8% of the insulator's calculated gap), mostly too low. That missed our marks, but beat predicting no change between like cases. Against 36 measured valence offsets at insulators, HSE06 was 0.73 eV off on average (36% of their size), mostly too low. That missed our marks, but beat predicting no change between like cases. HSE06's isotropic hyperfine couplings were a median of 22% from 9 measured ones. That missed our marks, but beat predicting no change between like cases. For Al₂O₃ on Al₀.₂₅Ga₀.₇₅N(0001), the HSE06 barrier for holes from Al₀.₂₅Ga₀.₇₅N into amorphous Al₂O₃, at its (0001) face, is 0.77 eV (77%) under the median of 2 laboratories' measurements. For Al₂O₃ on Al₀.₂₅Ga₀.₇₅N(0001), the HSE06 barrier for electrons from Al₀.₂₅Ga₀.₇₅N into amorphous Al₂O₃, at its (0001) face, is 0.64 eV (30%) under one laboratory's measurement. On Al₂O₃ on Al₀.₂₅Ga₀.₇₅N(0001): The disorder of so small a cell leaves a built-in field of about 0.6 V/nm in the film, in HSE06, which shifts its levels with depth. The Al₂O₃ has partly ordered, following the crystal, with its O in five planes, so it is no true glass, though its band edges are taken as the glass's."}], "members": [{"member": "0%: a dangling bond on N, backed by three Ga, with GaN", "note": "At mid-gap HSE06 has the charge −1 when bare, and 0 with the passivant.", "HSE06": -2.3, "HISS": -2.34, "r²SCAN": -2.07}, {"member": "25%: a dangling bond on N, backed by two Ga and one Al, with Al₀.₂₅Ga₀.₇₅N", "note": "At mid-gap HSE06 has the charge −1 when bare, and 0 with the passivant.", "HSE06": -2.25, "HISS": -2.28, "r²SCAN": -2.02}], "agreement": {"margin": 0.05, "all methods": {"on_each_member's_sign": {"agree": 2, "disagree": 0}, "on_each_pair's_order": {"agree": 0, "disagree": 0, "too_close_to_tell": 1}}, "HISS against HSE06": {"on_each_member's_sign": {"agree": 2, "disagree": 0}, "on_each_pair's_order": {"agree": 0, "disagree": 0, "too_close_to_tell": 1}, "mean_difference": -0.035, "mean_absolute_difference_as_percent_of_the_mean_size": 1.5, "mean_absolute_difference_in_changes_between_members_as_percent_of_their_mean_size": null}, "r²SCAN against HSE06": {"on_each_member's_sign": {"agree": 2, "disagree": 0}, "on_each_pair's_order": {"agree": 0, "disagree": 0, "too_close_to_tell": 1}, "mean_difference": 0.23, "mean_absolute_difference_as_percent_of_the_mean_size": 10.1, "mean_absolute_difference_in_changes_between_members_as_percent_of_their_mean_size": null}}}]}